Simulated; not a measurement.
{"formula": "NaCrCl4", "space_group": "C2/c", "property": "orbital make-up of the electronic states", "method": {"name": "r²SCAN+U+rVV10 (U = 1 eV on Cr), with Löwdin's projections of the states", "program": "our DFT code", "known_error": "In our tests on eleven compounds of Cr to Ni, VASP's U, which acts on other orbitals than our DFT code's, gave the d states 1 to 9 points more of the valence edge, in one made the lowest empty state another band's, and moved the d states' centre up by up to 0.4 eV and the anion's p down by up to 0.6 in the five where those were compared, while another choice of orbitals often changes a share by 10 to 60% of itself."}, "notes": ["Our DFT code projects the states on free atoms' orbitals, made orthogonal by Löwdin's method, and our own script averages over energy, so counts and shares are approximate.", "A shell's centre is the mean energy of the middle 80% of its filled states, over all its element's atoms, and its marks are the means around their 10% and 90% points. Its count includes its share of the bonds, so a formally empty shell has one too.", "Energies are from the valence-band top, and states are counted down to −17 eV. A shell may have gaps between its marks, so its centre is a mean and needn't be a level. Weight in a distant band can pull a mark far out, and the centre too.", "The U lowers the filled states of the shell that it acts on and raises the empty ones, so these figures depend on its size.", "The shares of the highest filled and the lowest empty state are means over any states that are degenerate with them. Those within 0.3 eV can differ, since a flatter band nearby can outweigh that state.", "The rest of the states lies in shells that aren't named, such as most elements' outer s, or in no orbital, as between the atoms. Most metals' empty p shells aren't projected on, so their neighbours' counts and shares take in part of that weight.", "The remaining notes are on the crystal's structure and ground state.", "In our tests on five chlorides and bromides, the gap in r²SCAN with a U was up to 1.5 eV too narrow.", "r²SCAN+U+rVV10 can choose the wrong magnetic order, or give one to a crystal that really has none."], "caution": "The crystal's structure or ground state is in some doubt; see the notes after the results.", "values": {"filled_shells": {"Cr 3d": {"electrons_per_atom": 4.4, "centre_eV": -2.26, "lower_mark_eV": -5.0, "upper_mark_eV": -0.5}, "Cl 3p": {"electrons_per_atom": 5.5, "centre_eV": -1.99, "lower_mark_eV": -3.8, "upper_mark_eV": -0.5}}, "shares_within_0.3_eV_of_the_valence_band_top_percent": {"Cl 3p": 84, "Cr 3d": 15, "the rest": 1}, "shares_within_0.3_eV_of_the_conduction_band_bottom_percent": {"Cr 3d": 61, "Cl 3p": 33, "the rest": 6}, "shares_of_the_highest_filled_state_percent": {"Cl 3p": 85, "Cr 3d": 14, "the rest": 1}, "shares_of_the_lowest_empty_state_percent": {"Cr 3d": 64, "Cl 3p": 29, "the rest": 8}, "other_spins_edge_below_the_valence_band_top_eV": 0.11, "other_spins_edge_above_the_conduction_band_bottom_eV": 1.11, "top_and_bottom_have_opposite_spins": false}, "structure": {"cell": {"a": 7.078, "b": 15.073, "c": 6.087, "beta": 119.2}, "sites": [["Na", "4e", 0, 0.203, 0.25], ["Cr", "4e", 0, 0.9401, 0.25], ["Cl", "8f", 0.2136, 0.0524, 0.1951], ["Cl", "8f", 0.2304, 0.167, 0.743]], "relaxed_in": "r²SCAN+U+rVV10 (U = 1 eV on Cr)", "starting_structure": "a calculated one from the Alexandria database"}, "ground_state": {"method": "r²SCAN+U+rVV10", "program": "our DFT code", "energy_above_hull_meV_per_atom": 52, "magnetic_order": "ferromagnetic", "kind_of_order_is_decided_in_this_method": false}, "notes_on_the_results": {"notes": ["The remaining notes are on the crystal's structure and ground state.", "The magnetic order is undecided, since the lowest states are too close to rank with confidence.", "The gap depends on the order: in r²SCAN+U+rVV10 and on the same k-points, another state, with opposed spins and no net moment, has a gap that is 0.09 eV wider."]}, "run_times": {"this_property": ["Our DFT code, r²SCAN+U+rVV10 single point with density of states (12 atoms, 5×5×5 k-mesh, 11×11×11 k-mesh for the density of states, spin-polarised): 65 s on 16 vCPUs (AMD EPYC)."]}}